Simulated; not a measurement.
{"conductor": "Ta (bcc)", "boundary": "Σ27 (115)[1-10] symmetric tilt boundary", "disorientation_deg": 31.6, "series": ["The resistance of grain boundaries in Ta (bcc): symmetric tilt about [1-10]", "The resistance of the Σ27 (115)[1-10] symmetric tilt boundary in cubic conductors"], "method": "Landauer transmission at zero bias between two semi-infinite perfect crystals, from plane-wave PAW DFT in our DFT code, in r²SCAN, PBEsol, LAK (the meta-GGA of Lebeda, Aschebrock and Kümmel) and PBEsol+SOC (with spin–orbit coupling), all on one structure. The junction's potential comes from a slab of 344 atoms, with about 15 Å or more of each crystal, k-points that span 38 Å or more, a Gaussian smearing of 0.1 eV and no search for lower electronic states. Each crystal's potential comes from a bulk run of its own. The plane waves fade out smoothly around 330 eV in r²SCAN, 300 eV in PBEsol, 570 eV in LAK and 300 eV in PBEsol+SOC. The conductance per area, G, is averaged over the electrons' energies at 300 K, with the atoms at rest, and is summed over 159 inequivalent k-points in r²SCAN, which the program refined. With G₁ and G₂ the perfect crystals' ballistic conductances, the specific resistance is 1/G − (1/G₁ + 1/G₂)/2, a formula that takes the arriving electrons' directions to be randomised. 1 fΩ m² is 10⁻¹⁵ Ω m². In r²SCAN, PBEsol, LAK and PBEsol+SOC we left out the program's second self-consistent run, at 300 K and on refined k-points.", "structure_found_by": "The clean boundary is flat, ordered and at 0 K. 1,448 trials on interatomic potentials, ranked by the learned potential PET-MAD, proposed its forms. r²SCAN relaxed the best in a periodic bicrystal, whose boundaries are about 13 Å apart, and this is the lowest that ended soundly, or the simplest that ties with it. It was then set between two perfect crystals at r²SCAN's lattice, which were held at the offset of that bicrystal's grains, and r²SCAN relaxed the 25 Å between them again, in a slab with about 7 Å or more of each.", "tests": "On 15 ordered grain boundaries in 11 conductors, 25 Å of each crystal in the slab changed the resistance by at most 0.5%. Relaxing a region about 10 Å thicker around each of those boundaries changed its resistance by at most 2%. As a second code, SIESTA with TBtrans repeated 200 of our smaller ordered boundaries in PBEsol, on the same structures and by the same formula. Of those, 95 had a guest, and 183 were drawn at random. It gave no result on 2 more. Our DFT code's whole resistance differed from SIESTA's by a median 1.3%, and by at most 20%.", "lab_check": "This method missed its lab check. As a share of what measured polycrystals show for each boundary crossed, which is itself uncertain by up to twofold, the median resistance of clean coincidence boundaries was about 90% in Al, 20% in Cu and 20% in Ni. Against less certain measurements it was about 50% in Au and 80% in Mo. Aluminium's coherent twin resisted 9 times as much as in its one measurement, in each of two programs. Earlier studies by this method missed too, as real boundaries in bulk metals resisted more than the calculated ones.", "doubts": ["Some of these results are doubtful; see the notes after them."], "results": {"r²SCAN": {"specific_resistance_fOhm_m2": 1.09, "conductance_per_fOhm_m2": 0.6047, "perfect_crystal's_ballistic_conductance_per_fOhm_m2": 1.76, "percent_of_channels_reflected": 65.7, "program's_estimate_of_the_k_sum's_error_in_the_conductance_percent": 0.4}, "PBEsol": {"specific_resistance_fOhm_m2": 1.03, "conductance_per_fOhm_m2": 0.6324, "perfect_crystal's_ballistic_conductance_per_fOhm_m2": 1.81, "percent_of_channels_reflected": 65.1, "program's_estimate_of_the_k_sum's_error_in_the_conductance_percent": 0.6}, "LAK": {"specific_resistance_fOhm_m2": 1.16, "conductance_per_fOhm_m2": 0.5702, "perfect_crystal's_ballistic_conductance_per_fOhm_m2": 1.68, "percent_of_channels_reflected": 66.1, "program's_estimate_of_the_k_sum's_error_in_the_conductance_percent": 0.4}, "PBEsol+SOC": {"specific_resistance_fOhm_m2": 1.04, "conductance_per_fOhm_m2": 0.628, "perfect_crystal's_ballistic_conductance_per_fOhm_m2": 1.8, "percent_of_channels_reflected": 65.1, "program's_estimate_of_the_k_sum's_error_in_the_conductance_percent": 0.5}}, "range_across_methods_as_percent_of_their_mean": 12.0, "resistivity_that_one_such_boundary_across_a_line_every_10_nm_would_add_uOhm_cm": {"r²SCAN": 10.9, "PBEsol": 10.3, "LAK": 11.6, "PBEsol+SOC": 10.4}, "copper_calculated_likewise": {"boundary": "Σ5 (210)[001] symmetric tilt boundary", "specific_resistance_fOhm_m2": {"r²SCAN": 0.142, "PBEsol": 0.14, "LAK": 0.146}, "this_boundary's_over_that": {"r²SCAN": 7.7, "PBEsol": 7.4, "LAK": 7.9}}, "the_boundary": {"about": "In r²SCAN, for the clean boundary in the periodic bicrystal. A bond joins atoms within 3.99 Å. An atom is disturbed if its neighbours lie, as a root mean square, over a tenth of the shortest bond from their places in either grain. The grains are distorted even in their middles, so the bicrystal's two boundaries interact. ", "lattice_constants_A": [3.305, 3.305, 3.305], "energy_J_m2": 1.492, "excess_volume_A3_per_A2": 0.28, "repeat's_area_A2": 113.5, "the_boundary's_plane_is": "a mirror", "disturbed_atoms_per_nm2": 40.5, "net_bonds_missing_per_nm2": 7.0, "shortest_distances_A": {"bicrystal": {"Ta–Ta": 2.64}, "bulk": {"Ta–Ta": 2.86}}}, "its_electrons": {"method": "r²SCAN", "percent_reflected_at_0.15_eV_below_the_Fermi_level_at_it_and_0.15_eV_above": [67, 66, 65], "least_and_most_Bader_charge_e": {"between_the_crystals": {"Ta": [-0.47, 0.51]}, "in_the_lower_crystal": {"Ta": 0.0}}}, "structure": {"repeat_in_the_plane_A": [[9.3474, 0.0, 0.0], [2.3369, 12.1427, 0.0]], "lower_crystal": {"fills_the_heights_below_A": 0.456, "vectors_A": [[-4.6737, 0.0, 0.0], [2.3369, -12.1427, 0.0], [2.3369, -4.947, 0.318]], "atoms_A": [["Ta", 9.347, 8.545, 6.339]]}, "atoms_between_A": [["Ta", 4.674, 0.451, 0.626], ["Ta", 9.347, 0.45, 0.621], ["Ta", 9.347, 7.64, 0.925], ["Ta", 4.674, 7.641, 0.926], ["Ta", 2.338, 2.699, 1.252], ["Ta", 7.01, 2.702, 1.254], ["Ta", 7.011, 9.896, 1.563], ["Ta", 2.337, 9.895, 1.562], ["Ta", 9.347, 4.941, 1.876], ["Ta", 4.674, 4.939, 1.883], ["Ta", 2.335, 0.008, 2.21], ["Ta", 7.013, 0.009, 2.21], ["Ta", 7.011, 7.197, 2.514], ["Ta", 2.336, 7.192, 2.509], ["Ta", 9.348, 2.252, 2.859], ["Ta", 4.674, 2.253, 2.864], ["Ta", 4.677, 9.453, 3.164], ["Ta", 9.344, 9.452, 3.163], ["Ta", 7.012, 4.502, 3.474], ["Ta", 2.336, 4.498, 3.472], ["Ta", 2.338, 11.687, 3.798], ["Ta", 7.011, 11.694, 3.786], ["Ta", 4.678, 6.743, 4.097], ["Ta", 9.343, 6.742, 4.102], ["Ta", 7.014, 1.813, 4.455], ["Ta", 2.335, 1.814, 4.458], ["Ta", 2.335, 8.992, 4.727], ["Ta", 7.011, 8.997, 4.745], ["Ta", 4.678, 4.059, 5.077], ["Ta", 9.345, 4.057, 5.083], ["Ta", 9.357, 11.242, 5.388], ["Ta", 4.667, 11.24, 5.387], ["Ta", 2.337, 6.294, 5.695], ["Ta", 7.01, 6.303, 5.706], ["Ta", 4.678, 1.365, 6.046], ["Ta", 9.345, 1.379, 6.019], ["Ta", 9.343, 8.528, 6.314], ["Ta", 4.676, 8.516, 6.314], ["Ta", 2.337, 3.603, 6.685], ["Ta", 7.011, 3.612, 6.69], ["Ta", 7.012, 10.776, 6.94], ["Ta", 2.338, 10.768, 6.948], ["Ta", 4.68, 5.84, 7.303], ["Ta", 9.339, 5.844, 7.306], ["Ta", 2.283, 0.936, 7.635], ["Ta", 7.066, 0.939, 7.638], ["Ta", 2.338, 8.049, 7.898], ["Ta", 7.007, 8.103, 7.971], ["Ta", 4.675, 3.159, 8.28], ["Ta", 9.346, 3.192, 8.347], ["Ta", 9.323, 10.275, 8.525], ["Ta", 4.699, 10.266, 8.529], ["Ta", 2.314, 5.371, 8.847], ["Ta", 7.025, 5.4, 8.853], ["Ta", 4.67, 0.456, 8.969], ["Ta", 9.35, 0.505, 9.144], ["Ta", 4.662, 7.51, 9.491], ["Ta", 9.356, 7.528, 9.518], ["Ta", 2.343, 9.898, 10.055], ["Ta", 2.436, 2.859, 10.123], ["Ta", 6.903, 2.894, 10.161], ["Ta", 6.999, 10.209, 10.436], ["Ta", 4.659, 4.891, 10.555], ["Ta", 9.354, 4.919, 10.591], ["Ta", 7.175, 0.021, 10.614], ["Ta", 2.159, 0.004, 10.619], ["Ta", 2.363, 6.883, 11.139], ["Ta", 6.973, 6.804, 11.16], ["Ta", 9.351, 2.243, 11.482], ["Ta", 4.666, 1.28, 11.486], ["Ta", 9.439, 9.306, 11.516], ["Ta", 4.575, 9.247, 11.527], ["Ta", 7.73, 4.419, 12.996], ["Ta", 2.323, 11.755, 12.996], ["Ta", 4.658, 6.552, 12.996], ["Ta", 8.377, 11.33, 12.996], ["Ta", 4.704, 3.649, 12.996], ["Ta", 9.349, 6.709, 12.996], ["Ta", 7.007, 8.771, 12.996], ["Ta", 7.059, 1.74, 12.996], ["Ta", 2.291, 1.743, 12.996], ["Ta", 2.321, 8.846, 12.996], ["Ta", 5.612, 11.311, 12.996], ["Ta", 1.659, 4.432, 12.996], ["Ta", 4.575, 9.247, 14.464], ["Ta", 9.439, 9.306, 14.476], ["Ta", 4.666, 1.28, 14.505], ["Ta", 9.351, 2.243, 14.51], ["Ta", 6.973, 6.804, 14.832], ["Ta", 2.363, 6.883, 14.852], ["Ta", 2.159, 0.004, 15.372], ["Ta", 7.175, 0.021, 15.377], ["Ta", 9.354, 4.919, 15.4], ["Ta", 4.659, 4.891, 15.437], ["Ta", 6.999, 10.209, 15.555], ["Ta", 6.903, 2.894, 15.83], ["Ta", 2.436, 2.859, 15.868], ["Ta", 2.343, 9.898, 15.936], ["Ta", 9.356, 7.528, 16.473], ["Ta", 4.662, 7.51, 16.5], ["Ta", 9.35, 0.505, 16.847], ["Ta", 4.67, 0.456, 17.022], ["Ta", 7.025, 5.4, 17.138], ["Ta", 2.314, 5.371, 17.144], ["Ta", 4.699, 10.266, 17.462], ["Ta", 9.323, 10.275, 17.467], ["Ta", 9.346, 3.192, 17.644], ["Ta", 4.675, 3.159, 17.711], ["Ta", 7.007, 8.103, 18.02], ["Ta", 2.338, 8.049, 18.093], ["Ta", 7.066, 0.939, 18.353], ["Ta", 2.283, 0.936, 18.356], ["Ta", 9.339, 5.844, 18.685], ["Ta", 4.68, 5.84, 18.688], ["Ta", 2.338, 10.768, 19.043], ["Ta", 7.012, 10.776, 19.051], ["Ta", 7.011, 3.612, 19.301], ["Ta", 2.337, 3.603, 19.306], ["Ta", 9.343, 8.528, 19.678], ["Ta", 4.676, 8.516, 19.678], ["Ta", 4.678, 1.365, 19.945], ["Ta", 9.345, 1.379, 19.972], ["Ta", 2.337, 6.294, 20.296], ["Ta", 7.01, 6.303, 20.286], ["Ta", 9.357, 11.242, 20.603], ["Ta", 4.667, 11.24, 20.604], ["Ta", 4.678, 4.059, 20.914], ["Ta", 9.345, 4.057, 20.908], ["Ta", 2.335, 8.992, 21.264], ["Ta", 7.011, 8.997, 21.247], ["Ta", 7.014, 1.813, 21.537], ["Ta", 2.335, 1.814, 21.533], ["Ta", 4.678, 6.743, 21.894], ["Ta", 9.343, 6.742, 21.889], ["Ta", 2.338, 11.687, 22.193], ["Ta", 7.011, 11.694, 22.206], ["Ta", 7.012, 4.502, 22.517], ["Ta", 2.336, 4.498, 22.52], ["Ta", 4.677, 9.453, 22.827], ["Ta", 9.344, 9.452, 22.829], ["Ta", 9.348, 2.252, 23.133], ["Ta", 4.674, 2.253, 23.127], ["Ta", 7.011, 7.197, 23.477], ["Ta", 2.336, 7.192, 23.482], ["Ta", 2.335, 0.008, 23.781], ["Ta", 7.013, 0.009, 23.781], ["Ta", 9.347, 4.941, 24.115], ["Ta", 4.674, 4.939, 24.109], ["Ta", 7.011, 9.896, 24.428], ["Ta", 2.337, 9.895, 24.429], ["Ta", 2.338, 2.699, 24.74], ["Ta", 7.01, 2.702, 24.737], ["Ta", 9.347, 7.64, 25.066], ["Ta", 4.674, 7.641, 25.065], ["Ta", 4.674, 0.451, 25.365], ["Ta", 9.347, 0.45, 25.37]], "upper_crystal": {"fills_the_heights_above_A": 25.535, "vectors_A": [[4.6737, 0.0, 0.0], [-2.3369, 12.1427, 0.0], [-2.3369, 4.947, 0.318]], "atoms_A": [["Ta", 2.337, 3.598, 19.334]]}}, "notes_on_the_results": {"doubts": ["The bicrystal in which it was searched was distorted even in its grains' middles, so thicker grains may have another form."]}, "run_times": ["r²SCAN relaxation between two leads, in our DFT code (244 atoms): 60 s on one H100.", "r²SCAN transmission in our DFT code (344 atoms): 570 s on one H100.", "PBEsol transmission in our DFT code (344 atoms): 565 s on one H100.", "LAK transmission in our DFT code (344 atoms): 1,029 s on one H100.", "PBEsol+SOC transmission in our DFT code (344 atoms): 4,594 s on one H100."]}